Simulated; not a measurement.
{"property": "XPS core-level shifts at a defect", "host": "orthorhombic Si₂N₂O", "formula": "Si2N2O", "space_group": "Cmc2_1", "defect": "N on a site of O next to O on a site of N", "symbol": "N_O–O_N(0)", "charge": 0, "series": ["Core-level shifts of the host's atoms around native defects in orthorhombic Si₂N₂O"], "method": "Every value is calculated by DFT, and not measured, in the plane-wave PAW program VASP 6.6.1. The cell has 160 sites, on a lattice from r²SCAN in our DFT code, with one mean-value k-point, a cutoff of 410 eV and the PAW files N, O and Si_GW. The start is the lowest state of this charge in an earlier search of many sites, shapes and spins, in r²SCAN and HSE06. Its relaxation is in the meta-GGA r²SCAN, as a closed shell. That state's bonds, charges and core levels are used to choose at most three atoms, within 5.5 Å of the defect. On that structure, r²SCAN, the screened hybrid HSE06 and the GGA PBEsol give each one's binding energy as the difference of two total energies (ΔSCF), without and with a whole core hole. Its electron leaves the cell, the valence electrons relax, and the atoms and the other core electrons are held. The hole has no spin, and there is no spin–orbit coupling. Such an energy holds a constant of the PAW file, so only its shift is given, from a reference in the same supercell. Our own code aligns each cell with the perfect one by its far atoms' core levels, and takes out the potential of a charged defect's images, as Kumagai and Oba's point charges (Phys. Rev. B 89, 195205) in the crystal's calculated static permittivity. Bader charges are from critic2, with the smooth valence density summed in the whole density's basins, so they can differ from all-electron ones. The warm-ups start from neutral atoms' density, which in a charged cell draws a harmless warning from VASP's mixer (BRMIX).", "definitions": "A positive shift is to a higher binding energy. It's that between two peaks of one sample, with one Fermi level, in the limit of few defects. A defect that moves the Fermi level also moves all the peaks together, which isn't counted. A charged defect's own potential is counted, with no screening by free carriers or by a nearby defect of the other sign. The initial-state part is from the Kohn–Sham core level in the ground state, and the screening part is the rest, which is negative where the electrons screen the hole better than at the reference. The final state is the one that an SCF with a closed shell reached, and there are no satellites, widths or intensities. Few atoms lie beside a dilute defect, so a shift doesn't show that its peak could be seen. A small v is a vacancy.", "lab_check": "This method missed its lab check, whose mark was a mean miss of 25%. On 36 shifts of a host's atom with one or two known bonds changed, r²SCAN's mean miss was 0.63 eV, or 56% of the measured shifts' mean size (59% in HSE06 and 52% in PBEsol). Of the 34 that were measured at 0.3 eV or more, it gave 33 the right sign and 1 almost no shift, but it gave the smaller shift of Si–H in silicon the wrong sign. All are lines of O, C, Si, Ge or As, so no metal's line was checked, and none was measured at a lone defect in a bulk crystal. They are of the same bond at a surface, at an interface or in a film, where its strain, screening and charge differ. Our shift was too large in 13 of the 14 where our defect was charged (mostly O–H), and too small in 15 of the 22 where it was neutral. On 6 shifts between two forms of a guest, mostly in heavily doped or implanted samples, r²SCAN's mean miss was 2.55 eV (89%), with every sign right. Most of that miss is from two shifts in SiO₂ between forms of opposite charge, which it made about 2.5 times too large.", "known_error": "In our tests in r²SCAN, a cell about twice as large moved 35 shifts at 16 charged defects by a mean 0.02 eV (1.5% of their mean size) and at most 0.08, and 12 shifts at 6 neutral ones by a mean 0.04 eV (6%) and at most 0.15, at a deep defect in silicon. A cutoff of 600 eV with harder PAW files for the light elements moved 20 shifts by a mean 0.01 eV (0.7%). Like atoms' core levels in the perfect cells differ by up to 0.04 eV, and mostly by under 0.01, so a shift of under 0.1 eV means little. Searching 61 defects again, with three times the random moves, found a lower state at 7 of their 183 stable charges (4%).", "notes": ["In our tests on a few gas molecules, the frozen core of this PAW file for Si made Si 2p shifts about 10% larger than all-electron ΔSCF's in PySCF with bonds to F or Cl, and about 20% with bonds to O."], "lines": [{"line": "N 1s", "atom": "N1", "which": "part of the defect itself, on no site of N's own or sharing one", "neighbours_in_r²SCAN": "2 Si at 1.59 to 1.63 Å", "Bader_charge_in_r²SCAN_e": -2.22, "against": "the line of N in the perfect crystal", "shift_eV": {"r²SCAN": -2.31, "HSE06": -2.37, "PBEsol": -2.24}, "agreement_between_methods": "The three methods agree on the sign. They span 0.13 eV, or 6% of their mean size.", "parts_in_r²SCAN_eV": {"initial_state": -2.04, "screening": -0.27}, "alignment_and_images_included_in_r²SCAN_eV": -0.01, "reference_sites_in_r²SCAN": [{"neighbours": "3 Si at 1.72 to 1.73 Å", "Bader_charge_e": -2.31}], "shift_in_r²SCAN_in_a_cell_of_320_sites_eV": -2.33}, {"line": "O 1s", "atom": "O2", "which": "part of the defect itself, on no site of O's own or sharing one", "neighbours_in_r²SCAN": "3 Si at 1.73 to 1.91 Å", "Bader_charge_in_r²SCAN_e": -1.68, "against": "the line of O in the perfect crystal", "shift_eV": {"r²SCAN": 1.8, "HSE06": 1.83, "PBEsol": 1.74}, "agreement_between_methods": "The three methods agree on the sign. They span 0.09 eV, or 5% of their mean size.", "parts_in_r²SCAN_eV": {"initial_state": 2.04, "screening": -0.24}, "alignment_and_images_included_in_r²SCAN_eV": -0.01, "reference_sites_in_r²SCAN": [{"neighbours": "2 Si at 1.63 Å", "Bader_charge_e": -1.64}], "shift_in_r²SCAN_in_a_cell_of_320_sites_eV": 1.79}, {"line": "Si 2p", "atom": "Si4", "which": "the Si whose bonds the defect changes most, or one of several such, which is on or near a site of its own, 1.6 Å from the nearest part of the defect", "neighbours_in_r²SCAN": "4 N at 1.63 to 1.75 Å", "Bader_charge_in_r²SCAN_e": 3.09, "against": "the line of Si in the perfect crystal", "shift_eV": {"r²SCAN": -1.2, "HSE06": -1.21, "PBEsol": -1.13}, "agreement_between_methods": "The three methods agree on the sign. They span 0.08 eV, or 7% of their mean size.", "parts_in_r²SCAN_eV": {"initial_state": -1.07, "screening": -0.13}, "alignment_and_images_included_in_r²SCAN_eV": -0.01, "reference_sites_in_r²SCAN": [{"neighbours": "1 O at 1.63 Å and 3 N at 1.72 to 1.73 Å", "Bader_charge_e": 3.13}], "shift_in_r²SCAN_in_a_cell_of_320_sites_eV": -1.23}], "structure_in_r²SCAN": {"shape": "One N lies on a 2-fold site of O, with 2 Si at 1.59 to 1.63 Å. One O lies on a 3-fold site of N, with 3 Si at 1.73 to 1.91 Å. Those two atoms are 2.78 Å apart.", "largest_force_eV_per_Å": 0.03, "triplet_above_the_closed_shell_at_this_structure_and_k_point_eV": 5.59, "nearest_and_most_shifted_atoms": {"columns": "atom, x, y and z (Å from the defect's middle), Bader charge (e), and initial-state shift (eV; N 1s, O 1s and Si 2p) from its own site in the perfect crystal, or for one of the defect's own atoms from its reference", "rows": ["N1 1.020 0.924 -0.177 -2.22 -2.04", "O2 -1.020 -0.924 0.177 -1.68 +2.04", "Si3 -0.493 0.723 -0.623 +3.06 -0.40", "Si4 2.568 0.609 -0.579 +3.09 -1.07", "Si5 -1.892 -2.192 -0.620 +3.14 +0.82", "Si6 -0.546 -1.052 1.841 +3.15 +0.80", "O7 -3.426 -1.802 -0.340 -1.63 +0.42", "N8 -0.943 0.443 2.558 -2.30 +0.22", "O9 1.010 -1.414 1.964 -1.64 +0.24", "N10 3.037 -0.918 0.146 -2.31 -0.48", "N11 -1.451 -3.647 0.156 -2.30 +0.37", "N12 3.617 1.820 0.134 -2.31 -0.42", "N13 -0.962 0.431 -2.258 -2.31 +0.04", "N14 -1.607 1.805 0.133 -2.31 -0.02", "N15 -1.484 -2.290 2.563 -2.31 +0.27", "N16 -1.457 -2.298 -2.258 -2.30 +0.29"]}, "primitive_cell_Å": ["0.0000 0.0000 4.8559", "4.4423 2.7505 0.0000", "-4.4423 2.7505 0.0000"], "supercell_matrix": [[-2, 2, 1], [-2, -2, -1], [0, -2, 1]], "nearest_image_Å": 13.5}, "run_times": ["r²SCAN relaxation in VASP, with core levels and a triplet's single point (160 atoms): 756 s on 16 vCPUs (AMD EPYC).", "r²SCAN relaxation of the perfect cell in VASP, with core levels (160 atoms): 292 s on 16 vCPUs (AMD EPYC).", "r²SCAN single point in VASP, and its Bader charges in critic2, 2 runs (160 atoms): 188 to 393 s each on 16 vCPUs (AMD EPYC).", "r²SCAN single points without a core hole and with each, in VASP, from a semilocal warm-up, 4 runs (160 atoms): 330 to 745 s each on 16 vCPUs (AMD EPYC).", "HSE06 single point without a core hole, in VASP, from a semilocal warm-up, 2 runs (160 atoms): 794 to 838 s each on 16 vCPUs (AMD EPYC).", "HSE06 single point with a core hole, in VASP, from a semilocal warm-up, 6 runs (160 atoms): 564 to 1,126 s each on 16 vCPUs (AMD EPYC, Intel Xeon).", "PBEsol single points without a core hole and with each, in VASP, from a semilocal warm-up, 4 runs (160 atoms): 149 to 431 s each on 16 vCPUs (AMD EPYC, Intel Xeon).", "PBEsol single point without a core hole, in VASP, from a semilocal warm-up (160 atoms): 70 s on 16 vCPUs (AMD EPYC).", "r²SCAN relaxation in VASP, with core levels and a triplet's single point (320 atoms): 3,635 s on 32 vCPUs (AMD EPYC).", "r²SCAN relaxation of the perfect cell in VASP, with core levels (320 atoms): 800 s on 32 vCPUs (Intel Xeon).", "r²SCAN single points without a core hole and with each, in VASP, from a semilocal warm-up, 4 runs (320 atoms): 1,060 to 1,964 s each on 32 vCPUs (AMD EPYC, Intel Xeon)."]}